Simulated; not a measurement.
{"material": "VZn₃ on 6H-SiC(0001)", "family": "contacts to silicon carbide", "design": {"semiconductor": "6H-SiC", "face": "(0001)", "contact": "VZn3"}, "name": "VZn₃ on 6H-SiC(0001)", "semiconductor": "6H-SiC", "semiconductor_face": "(0001)", "contact": "VZn3", "contact_structure": "relaxed from COD 1527225", "contact_space_group": "Pm-3m", "spin": "none, so any magnetic order is left out", "terminating_element": null, "segregated_element": null, "method": "Periodic cells of alternating semiconductor and contact, each with two interfaces and its own orientation of the contact, which takes the strain. The learned potential PET-MAD chose each cell's endings and arrangement. Our DFT code then relaxed all but the semiconductor's middle in r²SCAN (PAW, 480 eV). A barrier joins r²SCAN's Fermi level to the bulk's HSE06 band edges through the electrostatic potential in that middle, with spin–orbit coupling in the valence edge. It is the named face's, and the interface energy is the mean of that face's and the opposite one's. The interface energy is against the bulk semiconductor and the strained contact, whose strain energy is the learned potential's, at the chemical potentials given, which are in the middle of any range that is left free, and against the pure element for any added atoms. That with no reservoir has each cell at the potentials that favour it least, of those that the two crystals allow. A relaxation has settled once its forces are under 0.12 eV/Å and the next step promises under 0.03 eV, or once they are under 0.35 eV/Å and two steps have gained under 0.03 eV.", "check_against_measurements": {"summary": "This method failed its comparison with measurements on such contacts. Against 8 published barriers of cleanly laid or reacted contacts on bare 6H-SiC, it was 0.39 eV off (root mean square), and 0.18 eV too high on average. Seven more, on oxygen-covered 3C-SiC, were 0.71 eV too low. Over all 15, the difference between two contacts was 0.51 eV off, which is worse than the 0.41 eV of predicting none, and had the right sign in only 12 of 23 pairs that differ by 0.2 eV or more. Most compounds, and interface energies, are unchecked. The calculated gaps are 0.11 to 0.14 eV under the measured ones in Hara's thesis (Kyoto University). So these values are this method's, and aren't known to be a real contact's.", "properties": {}}, "notes": ["on this polar face the barrier is rough, as the potential's slope in the semiconductor's middle is followed in a straight line to the face", "every interface is clean and at 0 K; the search lets the outer 3 to 4 Å of each crystal mix, which for a reactive metal can take up most or all of the contact, as that may be only 11 Å thick", "the search is short and can miss the lowest arrangement, and the barriers have no image lowering or band bending", "the k-mesh is shifted to leave out the zone's centre, so states at a band's very edge aren't sampled; a negative barrier means that the Fermi level lies in the band, and its size is rough", "VASP supplied the band edges' small steps from the k-mesh to the true extrema, and the spin–orbit shift", "the search could add or remove outer atoms, so the element that meets the contact needn't be the one that usually ends this face"], "electron_barrier_eV": 1.04, "hole_barrier_eV": 1.87, "hse06_band_gap_eV": 2.91, "interface_energy_J_per_m2": 1.64, "interface_energy_with_no_reservoir_J_per_m2": 1.89, "values_are": "means over the cells", "cells_without_a_result": 0, "barrier_standard_error_eV": 0.45, "barrier_standard_error_is": "from these cells' scatter", "chemical_potentials_against_the_elements_eV": {"Si": -0.36, "C": -0.36, "V": -0.17, "Zn": -0.06}, "cells": [{"contact_face": "(111)", "contact_strains_percent": [-0.3, -0.3], "area_angstrom2": 24.6, "formula": "C27Si28V6Zn20", "electron_barrier_eV": 0.59, "hole_barrier_eV": 2.32, "interface_energy_J_per_m2": 1.58, "rough_electron_barrier_at_the_opposite_face_eV": 2.97, "k_mesh": [6, 6, 1], "largest_force_eV_per_angstrom": 0.065, "relaxation_settled": true, "thickest_mixed_layer_angstrom": 0.2, "contact_atoms": 26, "contact_atoms_over_3.6_angstrom_from_the_semiconductors": 17, "structure_from_the_learned_potential": {"lattice_angstrom": [[0.0, 5.329, 0.0], [-4.615, -2.664, 0.0], [-1.355, -2.914, 38.014]], "species": ["Zn", "Zn", "Zn", "V", "Zn", "Zn", "Zn", "C", "C", "C", "Si", "Si", "Si", "C", "C", "C", "Si", "Si", "Si", "C", "C", "C", "Si", "Si", "Si", "C", "C", "C", "Si", "Si", "Si", "C", "C", "C", "Si", "Si", "Si", "C", "C", "C", "Si", "Si", "Si", "C", "C", "C", "Si", "Si", "Si", "C", "C", "C", "Si", "Si", "Si", "C", "C", "C", "Si", "Si", "Si", "V", "Zn", "Zn", "Si", "V", "Zn", "Zn", "Zn", "V", "Zn", "Zn", "Zn", "V", "Zn", "Zn", "Zn", "V", "Zn", "Zn", "Zn"], "cartesian_positions_angstrom": [[-4.607, -0.055, -14.464], [-2.37, 1.341, -14.464], [-2.282, -1.295, -14.465], [-4.624, 2.661, -14.46], [-0.03, 3.812, -12.32], [-1.304, 0.771, -12.321], [-3.304, 3.395, -12.318], [-1.541, 0.889, -10.36], [-3.075, 3.552, -10.36], [-0.002, 3.549, -10.36], [-1.543, -0.891, -9.786], [-3.075, 1.773, -9.786], [-0.001, 1.778, -9.786], [-1.541, 4.441, -7.869], [-3.076, 1.775, -7.869], [-4.616, -0.888, -7.869], [-4.616, 2.664, -7.251], [-1.539, 2.664, -7.249], [-3.078, -0.0, -7.248], [-3.079, 0.0, -5.34], [-0.001, -0.001, -5.342], [-1.539, 2.665, -5.341], [-0.001, 1.775, -4.728], [-1.54, 4.441, -4.728], [-3.077, 1.777, -4.728], [0.0, 1.776, -2.831], [-1.538, 4.441, -2.831], [-3.077, 1.776, -2.831], [-1.538, 0.888, -2.204], [-3.077, -1.776, -2.204], [0.0, 3.553, -2.204], [-1.538, 0.888, -0.317], [-3.077, -1.776, -0.317], [0.0, 3.553, -0.317], [-3.077, 0.0, 0.314], [0.0, 0.0, 0.314], [-1.538, 2.664, 0.314], [-3.077, 0.0, 2.206], [0.0, 0.0, 2.206], [-1.538, 2.664, 2.206], [-1.538, 0.888, 2.831], [-3.077, -1.776, 2.831], [0.0, 3.553, 2.831], [-1.537, 0.888, 4.725], [-3.078, -1.778, 4.725], [-0.001, 3.555, 4.725], [0.003, 1.779, 5.345], [-1.543, 4.442, 5.345], [-3.076, 1.772, 5.346], [-1.545, 4.444, 7.242], [-4.609, -0.882, 7.242], [-3.078, 1.769, 7.245], [-4.617, 2.667, 7.851], [-1.539, 2.665, 7.855], [-3.076, -0.001, 7.882], [-1.538, 2.676, 9.742], [-0.007, 0.016, 9.738], [-3.08, 0.02, 9.837], [-3.081, 1.821, 10.371], [-1.521, 4.443, 10.39], [-0.018, 1.786, 10.394], [-3.032, -0.255, 12.434], [-0.728, 3.783, 12.676], [-0.707, 1.11, 12.683], [-3.063, 2.438, 12.722], [-4.415, 2.416, 14.809], [-2.144, 1.058, 14.794], [-4.453, -0.247, 14.801], [-2.138, 3.774, 14.821], [-1.368, 2.408, 16.976], [-3.671, -1.581, 16.993], [-3.668, 1.069, 16.988], [-1.356, -0.252, 17.0], [-2.898, -0.254, 19.173], [-0.596, 3.737, 19.168], [-0.594, 1.084, 19.171], [-2.897, 2.411, 19.167], [-4.439, 2.41, 21.325], [-2.134, 1.075, 21.364], [-2.135, 3.747, 21.364], [-4.433, -0.252, 21.365]]}, "structure_relaxed_in_r2scan": {"lattice_angstrom": [[0.0, 5.329, 0.0], [-4.615, -2.664, 0.0], [-1.359, -2.894, 38.052]], "species": ["Zn", "Zn", "Zn", "V", "Zn", "Zn", "Zn", "C", "C", "C", "Si", "Si", "Si", "C", "C", "C", "Si", "Si", "Si", "C", "C", "C", "Si", "Si", "Si", "C", "C", "C", "Si", "Si", "Si", "C", "C", "C", "Si", "Si", "Si", "C", "C", "C", "Si", "Si", "Si", "C", "C", "C", "Si", "Si", "Si", "C", "C", "C", "Si", "Si", "Si", "C", "C", "C", "Si", "Si", "Si", "V", "Zn", "Zn", "Si", "V", "Zn", "Zn", "Zn", "V", "Zn", "Zn", "Zn", "V", "Zn", "Zn", "Zn", "V", "Zn", "Zn", "Zn"], "cartesian_positions_angstrom": [[-4.615, -0.064, -14.448], [-2.372, 1.353, -14.452], [-2.27, -1.297, -14.454], [-4.621, 2.664, -14.517], [-0.054, 3.825, -12.308], [-1.281, 0.801, -12.309], [-3.284, 3.372, -12.308], [-1.542, 0.891, -10.353], [-3.077, 3.552, -10.352], [-0.004, 3.552, -10.353], [-1.545, -0.888, -9.778], [-3.077, 1.774, -9.777], [-0.002, 1.782, -9.778], [-1.541, 4.441, -7.867], [-3.077, 1.776, -7.866], [-4.616, -0.888, -7.867], [-4.617, 2.664, -7.25], [-1.54, 2.665, -7.248], [-3.079, 0.0, -7.247], [-3.077, -0.0, -5.341], [-0.001, 0.0, -5.342], [-1.539, 2.664, -5.342], [-0.001, 1.776, -4.73], [-1.538, 4.441, -4.73], [-3.077, 1.776, -4.73], [0.0, 1.776, -2.831], [-1.538, 4.441, -2.831], [-3.077, 1.776, -2.831], [-1.538, 0.888, -2.204], [-3.077, -1.776, -2.204], [0.0, 3.553, -2.204], [-1.538, 0.888, -0.317], [-3.077, -1.776, -0.317], [0.0, 3.553, -0.317], [-3.077, 0.0, 0.314], [0.0, 0.0, 0.314], [-1.538, 2.664, 0.314], [-3.077, 0.0, 2.206], [0.0, 0.0, 2.206], [-1.538, 2.664, 2.206], [-1.538, 0.888, 2.831], [-3.077, -1.776, 2.831], [0.0, 3.553, 2.831], [-1.537, 0.887, 4.73], [-3.076, -1.779, 4.729], [0.0, 3.552, 4.729], [0.003, 1.776, 5.343], [-1.54, 4.44, 5.343], [-3.076, 1.772, 5.343], [-1.541, 4.438, 7.244], [-4.609, -0.89, 7.244], [-3.075, 1.769, 7.243], [-4.615, 2.66, 7.856], [-1.535, 2.66, 7.859], [-3.075, -0.003, 7.872], [-1.532, 2.665, 9.745], [-0.002, 0.001, 9.742], [-3.073, 0.012, 9.824], [-3.076, 1.819, 10.394], [-1.52, 4.431, 10.406], [-0.012, 1.77, 10.403], [-2.985, -0.262, 12.516], [-0.715, 3.804, 12.707], [-0.68, 1.142, 12.706], [-3.049, 2.429, 12.73], [-4.427, 2.436, 14.796], [-2.154, 1.076, 14.832], [-4.464, -0.235, 14.843], [-2.145, 3.785, 14.864], [-1.383, 2.42, 16.997], [-3.686, -1.57, 17.018], [-3.684, 1.088, 17.011], [-1.369, -0.24, 17.02], [-2.91, -0.242, 19.194], [-0.606, 3.752, 19.197], [-0.606, 1.095, 19.195], [-2.913, 2.421, 19.193], [-4.452, 2.424, 21.369], [-2.145, 1.089, 21.385], [-2.143, 3.76, 21.381], [-4.446, -0.241, 21.38]]}}, {"contact_face": "(100)", "contact_strains_percent": [-0.3, -4.1], "area_angstrom2": 41.0, "formula": "C45Si50V12Zn36", "electron_barrier_eV": 1.49, "hole_barrier_eV": 1.42, "interface_energy_J_per_m2": 1.7, "rough_electron_barrier_at_the_opposite_face_eV": 0.97, "k_mesh": [6, 4, 1], "largest_force_eV_per_angstrom": 0.042, "relaxation_settled": true, "thickest_mixed_layer_angstrom": 0.0, "contact_atoms": 48, "contact_atoms_over_3.6_angstrom_from_the_semiconductors": 36, "structure_from_the_learned_potential": {"lattice_angstrom": [[0.0, 5.329, 0.0], [-7.692, -2.664, 0.0], [-0.025, 0.824, 40.439]], "species": ["Zn", "Zn", "Zn", "Zn", "Zn", "Zn", "Zn", "Zn", "Zn", "V", "V", "V", "Si", "Si", "Si", "Si", "Si", "C", "C", "C", "C", "C", "Si", "Si", "Si", "Si", "Si", "C", "C", "C", "C", "C", "Si", "Si", "Si", "Si", "Si", "C", "C", "C", "C", "C", "Si", "Si", "Si", "Si", "Si", "C", "C", "C", "C", "C", "Si", "Si", "Si", "Si", "Si", "C", "C", "C", "C", "C", "Si", "Si", "Si", "Si", "Si", "C", "C", "C", "C", "C", "Si", "Si", "Si", "Si", "Si", "C", "C", "C", "C", "C", "Si", "Si", "Si", "Si", "Si", "C", "C", "C", "C", "C", "Si", "Si", "Si", "Si", "Si", "C", "C", "C", "C", "C", "Si", "Si", "Si", "Si", "Si", "Zn", "Zn", "Zn", "Zn", "Zn", "Zn", "Zn", "Zn", "Zn", "V", "V", "V", "Zn", "Zn", "Zn", "Zn", "Zn", "Zn", "V", "V", "V", "Zn", "Zn", "Zn", "Zn", "Zn", "Zn", "Zn", "Zn", "Zn", "V", "V", "V", "Zn", "Zn", "Zn"], "cartesian_positions_angstrom": [[-4.066, 3.568, -16.003], [-6.684, 0.86, -16.003], [-1.53, 0.88, -15.994], [-6.658, -1.879, -15.992], [-4.092, 0.975, -15.99], [-1.528, 3.55, -15.97], [-5.378, -0.454, -14.32], [-2.724, 2.38, -14.058], [-0.337, 4.714, -14.042], [-0.188, 2.021, -14.0], [-2.876, -0.255, -13.984], [-5.374, 2.209, -13.871], [-1.529, 0.904, -12.31], [-3.727, 3.642, -12.263], [-7.031, 0.751, -12.262], [-6.335, -1.677, -12.211], [-4.427, 0.76, -12.204], [-7.625, 0.889, -10.436], [-3.143, 3.538, -10.43], [-1.537, 0.903, -10.418], [-6.192, -1.775, -10.33], [-4.582, 0.876, -10.327], [-1.54, 4.427, -9.869], [-3.071, 1.783, -9.75], [-0.014, 1.79, -9.74], [-6.136, 1.778, -9.725], [-4.638, -0.894, -9.708], [-1.541, 4.434, -7.941], [-3.07, 1.782, -7.87], [-0.01, 1.784, -7.867], [-6.149, 1.773, -7.854], [-4.619, -0.895, -7.844], [-0.011, -0.003, -7.252], [-3.069, -0.002, -7.249], [-1.541, 2.675, -7.239], [-6.159, -0.003, -7.218], [-4.612, 2.659, -7.217], [-6.157, -0.002, -5.336], [-3.072, -0.001, -5.354], [-4.615, 2.661, -5.335], [-0.006, -0.002, -5.357], [-1.54, 2.67, -5.348], [-0.004, 1.774, -4.719], [-4.612, -0.888, -4.717], [-6.158, 1.776, -4.717], [-1.539, 4.442, -4.717], [-3.075, 1.775, -4.718], [0.0, 1.776, -2.831], [-4.615, -0.888, -2.831], [-6.153, 1.776, -2.831], [-1.538, 4.441, -2.831], [-3.077, 1.776, -2.831], [-1.538, 0.888, -2.204], [-6.153, -1.776, -2.204], [0.0, 3.553, -2.204], [-3.077, 3.553, -2.204], [-4.615, 0.888, -2.204], [-1.538, 0.888, -0.317], [-6.153, -1.776, -0.317], [0.0, 3.553, -0.317], [-3.077, 3.553, -0.317], [-4.615, 0.888, -0.317], [-6.153, 0.0, 0.314], [-3.077, 0.0, 0.314], [-4.615, 2.664, 0.314], [0.0, 0.0, 0.314], [-1.538, 2.664, 0.314], [-6.153, 0.0, 2.206], [-3.077, 0.0, 2.206], [-4.615, 2.664, 2.206], [0.0, 0.0, 2.206], [-1.538, 2.664, 2.206], [-1.538, 0.888, 2.831], [-6.153, -1.776, 2.831], [0.0, 3.553, 2.831], [-3.077, 3.553, 2.831], [-4.615, 0.888, 2.831], [-1.538, 0.888, 4.72], [-6.154, -1.777, 4.72], [0.001, 3.553, 4.719], [-3.078, 3.552, 4.719], [-4.614, 0.888, 4.72], [-0.0, 1.777, 5.348], [-4.616, -0.889, 5.349], [-6.152, 1.775, 5.348], [-1.539, 4.439, 5.346], [-3.077, 1.777, 5.35], [-1.54, 4.442, 7.232], [-7.692, -0.887, 7.236], [-6.151, 1.776, 7.236], [-4.614, -0.887, 7.238], [-3.078, 1.781, 7.24], [-7.692, 2.663, 7.86], [-6.153, -0.001, 7.869], [-3.076, 0.004, 7.87], [-1.538, 2.666, 7.87], [-4.617, 2.668, 7.877], [-0.006, 5.321, 9.742], [-3.072, 0.008, 9.758], [-6.152, -0.005, 9.762], [-1.536, 2.665, 9.768], [-4.627, 2.669, 9.776], [-7.692, -0.917, 10.409], [-3.078, 1.775, 10.421], [-6.166, 1.765, 10.418], [-1.539, 4.446, 10.416], [-4.606, -0.88, 10.425], [-1.566, 1.693, 12.766], [-4.033, 1.745, 12.815], [-6.776, -1.017, 12.82], [-6.592, 1.669, 12.853], [-4.209, -0.914, 12.857], [-1.554, 4.381, 12.858], [-2.838, 3.051, 14.754], [-0.275, 0.359, 14.771], [-5.404, 0.375, 14.776], [-0.277, 3.038, 14.828], [-5.402, 3.04, 14.841], [-2.833, 0.371, 14.849], [-4.115, 1.71, 16.734], [-1.553, 4.369, 16.734], [-6.686, -0.957, 16.733], [-1.553, 1.709, 16.732], [-6.68, 1.704, 16.734], [-4.121, -0.959, 16.737], [-2.835, 0.375, 18.66], [-0.273, 3.036, 18.664], [-5.401, 3.038, 18.665], [-2.838, 3.04, 18.667], [-0.274, 0.373, 18.667], [-5.402, 0.375, 18.666], [-4.119, 1.71, 20.59], [-1.554, 4.372, 20.596], [-6.68, -0.961, 20.591], [-1.554, 1.706, 20.592], [-6.685, 1.697, 20.593], [-4.114, -0.95, 20.592], [-2.84, 0.396, 22.523], [-0.269, 3.014, 22.525], [-5.399, 3.037, 22.5], [-2.832, 3.058, 22.525], [-0.28, 0.355, 22.524], [-5.402, 0.374, 22.541]]}, "structure_relaxed_in_r2scan": {"lattice_angstrom": [[0.0, 5.329, 0.0], [-7.692, -2.664, 0.0], [-0.02, 0.83, 40.418]], "species": ["Zn", "Zn", "Zn", "Zn", "Zn", "Zn", "Zn", "Zn", "Zn", "V", "V", "V", "Si", "Si", "Si", "Si", "Si", "C", "C", "C", "C", "C", "Si", "Si", "Si", "Si", "Si", "C", "C", "C", "C", "C", "Si", "Si", "Si", "Si", "Si", "C", "C", "C", "C", "C", "Si", "Si", "Si", "Si", "Si", "C", "C", "C", "C", "C", "Si", "Si", "Si", "Si", "Si", "C", "C", "C", "C", "C", "Si", "Si", "Si", "Si", "Si", "C", "C", "C", "C", "C", "Si", "Si", "Si", "Si", "Si", "C", "C", "C", "C", "C", "Si", "Si", "Si", "Si", "Si", "C", "C", "C", "C", "C", "Si", "Si", "Si", "Si", "Si", "C", "C", "C", "C", "C", "Si", "Si", "Si", "Si", "Si", "Zn", "Zn", "Zn", "Zn", "Zn", "Zn", "Zn", "Zn", "Zn", "V", "V", "V", "Zn", "Zn", "Zn", "Zn", "Zn", "Zn", "V", "V", "V", "Zn", "Zn", "Zn", "Zn", "Zn", "Zn", "Zn", "Zn", "Zn", "V", "V", "V", "Zn", "Zn", "Zn"], "cartesian_positions_angstrom": [[-4.062, 3.555, -16.044], [-6.684, 0.86, -16.042], [-1.527, 0.876, -16.016], [-6.67, -1.888, -16.026], [-4.075, 0.973, -16.023], [-1.526, 3.543, -15.983], [-5.372, -0.46, -14.382], [-2.735, 2.383, -14.063], [-0.324, 4.709, -14.049], [-0.176, 1.996, -13.997], [-2.876, -0.239, -13.988], [-5.38, 2.2, -13.884], [-1.537, 0.906, -12.325], [-3.715, 3.669, -12.258], [-7.054, 0.729, -12.255], [-6.219, -1.601, -12.195], [-4.526, 0.674, -12.195], [-7.633, 0.891, -10.433], [-3.148, 3.538, -10.426], [-1.542, 0.905, -10.429], [-6.196, -1.781, -10.312], [-4.587, 0.88, -10.316], [-1.545, 4.431, -9.874], [-3.076, 1.78, -9.758], [-0.018, 1.784, -9.747], [-6.14, 1.779, -9.723], [-4.641, -0.891, -9.7], [-1.54, 4.435, -7.939], [-3.067, 1.782, -7.872], [-0.01, 1.784, -7.867], [-6.147, 1.772, -7.85], [-4.619, -0.894, -7.836], [-0.008, -0.003, -7.254], [-3.066, -0.001, -7.25], [-1.54, 2.675, -7.242], [-6.159, -0.002, -7.219], [-4.609, 2.658, -7.22], [-6.156, -0.003, -5.334], [-3.069, -0.0, -5.353], [-4.613, 2.66, -5.335], [-0.006, -0.001, -5.356], [-1.539, 2.672, -5.349], [-0.004, 1.775, -4.718], [-4.611, -0.889, -4.717], [-6.157, 1.776, -4.716], [-1.538, 4.442, -4.716], [-3.073, 1.776, -4.717], [0.0, 1.776, -2.831], [-4.615, -0.888, -2.831], [-6.153, 1.776, -2.831], [-1.538, 4.441, -2.831], [-3.077, 1.776, -2.831], [-1.538, 0.888, -2.204], [-6.153, -1.776, -2.204], [0.0, 3.553, -2.204], [-3.077, 3.553, -2.204], [-4.615, 0.888, -2.204], [-1.538, 0.888, -0.317], [-6.153, -1.776, -0.317], [0.0, 3.553, -0.317], [-3.077, 3.553, -0.317], [-4.615, 0.888, -0.317], [-6.153, 0.0, 0.314], [-3.077, 0.0, 0.314], [-4.615, 2.664, 0.314], [0.0, 0.0, 0.314], [-1.538, 2.664, 0.314], [-6.153, 0.0, 2.206], [-3.077, 0.0, 2.206], [-4.615, 2.664, 2.206], [0.0, 0.0, 2.206], [-1.538, 2.664, 2.206], [-1.538, 0.888, 2.831], [-6.153, -1.776, 2.831], [0.0, 3.553, 2.831], [-3.077, 3.553, 2.831], [-4.615, 0.888, 2.831], [-1.54, 0.89, 4.717], [-6.153, -1.776, 4.717], [-0.001, 3.554, 4.716], [-3.079, 3.552, 4.715], [-4.613, 0.888, 4.717], [-0.001, 1.777, 5.342], [-4.615, -0.888, 5.346], [-6.152, 1.776, 5.343], [-1.541, 4.44, 5.341], [-3.078, 1.778, 5.349], [-1.542, 4.44, 7.224], [-7.692, -0.888, 7.227], [-6.152, 1.775, 7.227], [-4.614, -0.886, 7.235], [-3.078, 1.781, 7.241], [-7.694, 2.659, 7.85], [-6.154, -0.002, 7.862], [-3.075, 0.004, 7.868], [-1.534, 2.668, 7.865], [-4.621, 2.668, 7.872], [-0.005, 5.315, 9.73], [-3.072, 0.008, 9.761], [-6.153, -0.007, 9.759], [-1.53, 2.668, 9.773], [-4.626, 2.671, 9.776], [-7.686, -0.924, 10.392], [-3.08, 1.779, 10.411], [-6.17, 1.765, 10.406], [-1.535, 4.452, 10.409], [-4.606, -0.875, 10.421], [-1.537, 1.688, 12.7], [-4.021, 1.754, 12.785], [-6.739, -1.048, 12.768], [-6.589, 1.656, 12.814], [-4.199, -0.909, 12.84], [-1.555, 4.39, 12.851], [-2.825, 3.058, 14.738], [-0.264, 0.355, 14.738], [-5.391, 0.376, 14.75], [-0.261, 3.034, 14.785], [-5.393, 3.04, 14.813], [-2.825, 0.379, 14.826], [-4.108, 1.704, 16.711], [-1.542, 4.367, 16.714], [-6.679, -0.952, 16.707], [-1.542, 1.71, 16.709], [-6.673, 1.708, 16.719], [-4.113, -0.964, 16.722], [-2.825, 0.381, 18.63], [-0.264, 3.033, 18.64], [-5.395, 3.038, 18.64], [-2.828, 3.041, 18.639], [-0.265, 0.372, 18.639], [-5.391, 0.374, 18.638], [-4.111, 1.707, 20.56], [-1.548, 4.372, 20.561], [-6.674, -0.959, 20.561], [-1.548, 1.706, 20.564], [-6.678, 1.7, 20.559], [-4.108, -0.952, 20.558], [-2.829, 0.387, 22.491], [-0.266, 3.027, 22.49], [-5.393, 3.038, 22.463], [-2.822, 3.052, 22.481], [-0.273, 0.361, 22.48], [-5.393, 0.374, 22.497]]}}], "notes_on_the_results": {"notes": ["the search could add or remove atoms at the chemical potentials given, as if from a reservoir, and the interface energy includes what that gained; had the two crystals been their only source, with pure elements left over, the same cells would give 1.89 J/m², or less if those elements reacted in turn"]}, "run_times": ["structure search with the learned potential PET-MAD, 2 runs (81 to 143 atoms): 567 to 894 s each on 16 vCPUs (AMD EPYC).", "r²SCAN relaxation in our DFT code, 2 runs (81 to 143 atoms): 95 to 298 s each on 16 vCPUs (AMD EPYC).", "r²SCAN single point in our DFT code (81 atoms): 237 s on 16 vCPUs (AMD EPYC).", "r²SCAN single point in our DFT code (143 atoms): 182 s on 16 vCPUs (AMD EPYC)."]}